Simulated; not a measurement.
{"material": "PbHf₀.₇₅Sn₀.₂₅O₃/BiYO₃ on PbHf₀.₇₅Sn₀.₂₅O₃(001)", "family": "junctions of perovskite oxides", "design": {"substrate": "PbHf0.75Sn0.25O3", "face": "001", "first": "PbHf0.75Sn0.25O3", "second": "BiYO3"}, "junction": "PbHf₀.₇₅Sn₀.₂₅O₃/BiYO₃ on PbHf₀.₇₅Sn₀.₂₅O₃(001)", "structure": "perovskite", "substrate": "PbHf₀.₇₅Sn₀.₂₅O₃", "face": "(001)", "method": {"program": "dft", "version": "0.2.0 for most permittivities and relaxations of superlattices", "settings": "PAW at 520 eV. Each layer is relaxed in r²SCAN as a strained bulk crystal. Its band edges are those of a dielectric-dependent hybrid, which is PBE0 with its share of exact exchange set once to the inverse of the layer's electronic permittivity in r²SCAN. r²SCAN adds the shifts from a finer k-mesh and from spin–orbit coupling. The potentials at the atoms of an r²SCAN superlattice line up the two layers, whose middles are held while the interfaces relax, and the barriers are the mean of its two interfaces'."}, "check_against_measurements": {"summary": "The barrier for holes was compared with five measured junctions (Schafranek et al., 2011; Treske et al., 2015; Baniecki et al., 2017; Kim et al., 2019; Hoffmann et al., 2026), which are too few for a verdict. Two of the five are photoemission values that their authors think 0.3 and 0.4 eV too small, and two more junctions were left out since laboratories disagree. Its mean error was 0.58 eV in a value, more than the measured values' mean size of 0.34 eV, and 0.43 eV in a change between two junctions, which beats predicting no change (0.73 eV) only through one of the five. Two barriers calculated as 1.1 eV were measured as 0.16 and 0.30 eV, and one calculated as −0.54 eV as 0.15 eV. HSE06, which hadn't been chosen beforehand, did better on the same five, with 0.37 eV in a value and 0.16 eV in a change. The barrier for electrons did worse than predicting no change, with a mean error of 1.2 eV on six junctions, whose values were derived from valence offsets and gaps, or from tunnelling fits that their authors call underestimates (Kim et al., 2017 and 2019; Cho et al., 2021). Alloys and the gaps are unchecked.", "properties": {"barrier for holes": {"bar": "missed, with too few cases, an error in a change of 0.43 eV, against a bar of 0.35 and 0.73 for predicting no change, and an error in a value of 0.58 eV, against a bar of 0.17", "least_change_taken_as_resolved": "0.75 eV"}}, "failed": {"barrier for electrons": "an error in a change of 0.83 eV, against a bar of 0.13 and 0.27 for predicting no change"}}, "warnings": "An alloy is one small ordered cell, the interfaces are undoped, and the atoms don't vibrate. Whether a layer could be grown, or would relax its strain, separate or take another structure, is untested. Each bulk layer keeps a centre of inversion, so a ferroelectric is calculated unpolarised. The superlattice's free planes can polarise. In five junctions with a titanate, barring their moves in the plane changed the r²SCAN line-up by up to 0.05 eV. Relaxed in the DFT code's r²SCAN, eleven alloys' lattice constants lay from 0.1% below to 0.8% above the interpolated ones, so an alloy's strains can be out by that much. Two B cations in equal amounts are in rock-salt order, whose gap may be far from a random alloy's. The layers share an AO plane at one interface and a BO₂ plane at the other, and the barriers are the mean of the two. Those planes leave no charge even where the cations' valences differ, so any electron gas is left out.", "definitions": "The barrier for electrons is the second layer's conduction edge less the first's, and that for holes is the first's valence edge less the second's. Of the four methods, the last is the result, and the only one that the check against measurements speaks of. The substrate only sets the lattice in the plane. Strain is positive under tension, against a lattice that in an alloy is interpolated linearly between calculated ones.", "barriers_from_the_first_layer_into_the_second_eV": {"r²SCAN": {"electrons": 0.459, "holes": -0.49}, "HSE06": {"electrons": 0.487, "holes": -0.523}, "dielectric-dependent hybrid": {"electrons": 0.53, "holes": -0.428}, "that hybrid with spin–orbit coupling": {"electrons": 0.433, "holes": -0.41}}, "calculated_alignment": "staggered (type II)", "layers": [{"material": "PbHf₀.₇₅Sn₀.₂₅O₃", "is_an_ordered_model_of_an_alloy": true, "strains_along_the_cell_vectors_in_the_plane_percent": [0.0, 0.0], "principal_strains_in_the_plane_percent": [0.0, 0.0], "strain_along_the_growth_percent": -0.12, "mean_bonds_A": {"Hf–O": 2.085, "Sn–O": 2.071}, "mean_B_O_B_angles_degrees": {"in the plane": 160.1, "across the plane": 159.8}, "electronic_permittivity_r2scan": 5.69, "share_of_exact_exchange": 0.176, "orbitals_of_the_edges_r2scan": {"valence": {"O 2p": 0.753, "Pb 6s": 0.236}, "conduction": {"O 2s": 0.166, "O 2p": 0.078, "Hf 5s": 0.007, "Hf 6s": 0.008, "Hf 5d": 0.06, "Sn 5s": 0.007, "Pb 6p": 0.673}}, "gap_eV": {"r²SCAN": 3.165, "HSE06": 3.758, "dielectric-dependent hybrid": 3.92, "that hybrid with spin–orbit coupling": 3.569}, "structure_before_relaxing_A": {"symbols": ["O", "O", "O", "O", "O", "O", "O", "O", "O", "O", "O", "O", "Hf", "Hf", "Hf", "Sn", "Pb", "Pb", "Pb", "Pb"], "cell": [[5.8, 0.0, 0.0], [0.0, 5.8, 0.0], [0.0, 0.0, 8.202]], "positions": [[1.305, 1.595, -0.205061], [4.205, 1.305, 0.205061], [1.595, 4.495, -0.205061], [4.495, 4.205, 0.205061], [0.289984, 0.0, 2.0505], [2.610016, 2.9, 2.0505], [1.305, 1.595, 4.306061], [4.205, 1.305, 3.895939], [1.595, 4.495, 4.306061], [4.495, 4.205, 3.895939], [-0.289984, 0.0, 6.1515], [3.189984, 2.9, 6.1515], [0.0, 0.0, 0.0], [2.9, 2.9, 0.0], [0.0, 0.0, 4.101], [2.9, 2.9, 4.101], [2.9, 0.0, 2.0505], [0.0, 2.9, 2.0505], [2.9, 0.0, 6.1515], [0.0, 2.9, 6.1515]]}, "structure_after_relaxing_A": {"symbols": ["O", "O", "O", "O", "O", "O", "O", "O", "O", "O", "O", "O", "Hf", "Hf", "Hf", "Sn", "Pb", "Pb", "Pb", "Pb"], "cell": [[5.8, 0.0, 0.0], [0.0, 5.8, 0.0], [0.001091, -0.002702, 8.192356]], "positions": [[1.258376, 1.640162, 7.92592], [4.157235, 1.259152, 0.270881], [1.643856, 4.538146, 7.921475], [4.542715, 4.157135, 0.266436], [0.359691, 0.026483, 2.049755], [2.531978, 2.932247, 2.056875], [1.331842, 1.577575, 4.384221], [4.216417, 1.328864, 3.810569], [1.584674, 4.468434, 4.381787], [4.46925, 4.219722, 3.808135], [5.4414, -0.029185, 6.142601], [3.269113, 2.86505, 6.135481], [-0.0, -0.0, 0.0], [2.9, 2.9, 0.0], [0.000546, -0.001351, 4.096178], [2.900546, 2.898649, 4.096178], [2.936026, -0.05744, 2.061105], [-0.041411, 2.845045, 2.056887], [2.865065, 0.054738, 6.131251], [0.042502, 2.952253, 6.135469]]}}, {"material": "BiYO₃", "is_an_ordered_model_of_an_alloy": false, "strains_along_the_cell_vectors_in_the_plane_percent": [-2.86, -2.86], "principal_strains_in_the_plane_percent": [-2.86, -2.86], "strain_along_the_growth_percent": 2.64, "mean_bonds_A": {"Y–O": 2.263}, "mean_B_O_B_angles_degrees": {"in the plane": 134.0, "across the plane": 136.5}, "electronic_permittivity_r2scan": 5.26, "share_of_exact_exchange": 0.19, "orbitals_of_the_edges_r2scan": {"valence": {"O 2p": 0.773, "Y 4p": 0.005, "Bi 6s": 0.203, "Bi 6p": 0.018}, "conduction": {"O 2s": 0.139, "O 2p": 0.146, "Y 4s": 0.008, "Y 5s": 0.033, "Y 4d": 0.16, "Bi 6p": 0.514}}, "gap_eV": {"r²SCAN": 3.134, "HSE06": 3.722, "dielectric-dependent hybrid": 4.022, "that hybrid with spin–orbit coupling": 3.593}, "structure_before_relaxing_A": {"symbols": ["O", "O", "O", "O", "O", "O", "O", "O", "O", "O", "O", "O", "Y", "Y", "Y", "Y", "Bi", "Bi", "Bi", "Bi"], "cell": [[5.8, 0.0, 0.0], [0.0, 5.8, 0.0], [0.0, 0.0, 8.592503]], "positions": [[1.305, 1.595, -0.214819], [4.205, 1.305, 0.214819], [1.595, 4.495, -0.214819], [4.495, 4.205, 0.214819], [0.289991, 0.0, 2.148126], [2.610009, 2.9, 2.148126], [1.305, 1.595, 4.511071], [4.205, 1.305, 4.081432], [1.595, 4.495, 4.511071], [4.495, 4.205, 4.081432], [-0.289991, 0.0, 6.444377], [3.189991, 2.9, 6.444377], [0.0, 0.0, 0.0], [2.9, 2.9, 0.0], [0.0, 0.0, 4.296251], [2.9, 2.9, 4.296251], [2.9, 0.0, 2.148126], [0.0, 2.9, 2.148126], [2.9, 0.0, 6.444377], [0.0, 2.9, 6.444377]]}, "structure_after_relaxing_A": {"symbols": ["O", "O", "O", "O", "O", "O", "O", "O", "O", "O", "O", "O", "Y", "Y", "Y", "Y", "Bi", "Bi", "Bi", "Bi"], "cell": [[5.8, 0.0, 0.0], [0.0, 5.8, 0.0], [0.0, 0.0, 8.666816]], "positions": [[0.994395, 1.872785, 8.056095], [3.894395, 1.027215, 0.610721], [1.905605, 4.772785, 8.056095], [4.805605, 3.927215, 0.610721], [0.829882, 0.245534, 2.166704], [2.070118, 3.145534, 2.166704], [0.994395, 1.872785, 4.944129], [3.894395, 1.027215, 3.722687], [1.905605, 4.772785, 4.944129], [4.805605, 3.927215, 3.722687], [4.970118, -0.245534, 6.500112], [3.729882, 2.654466, 6.500112], [0.0, -0.0, -0.0], [2.9, 2.9, -0.0], [0.0, -0.0, 4.333408], [2.9, 2.9, 4.333408], [2.971825, -0.2083, 2.166704], [-0.071825, 2.6917, 2.166704], [2.828175, 0.2083, 6.500112], [0.071825, 3.1083, 6.500112]]}}], "superlattice": {"thicknesses_A": {"BiYO₃": 23.8, "PbHf₀.₇₅Sn₀.₂₅O₃": 26.6}, "atoms_held": [1, 3, 6, 8, 11, 14, 17, 20, 23, 26, 29, 31, 34, 36, 39, 42, 45, 48, 51, 53, 56, 59, 63, 66, 70, 73, 76, 79, 82, 85, 89, 92, 95, 98, 102, 105, 108, 111, 115, 118], "structure_before_relaxing_A": {"symbols": ["O", "O", "O", "O", "O", "O", "O", "O", "O", "O", "O", "O", "O", "O", "O", "O", "O", "O", "O", "O", "O", "O", "O", "O", "O", "O", "O", "O", "O", "O", "O", "O", "O", "Y", "Y", "Y", "Y", "Y", "Y", "Y", "Y", "Y", "Y", "Y", "Bi", "Bi", "Bi", "Bi", "Bi", "Bi", "Bi", "Bi", "Bi", "Bi", "Bi", "O", "O", "O", "O", "O", "O", "O", "O", "O", "O", "O", "O", "O", "O", "O", "O", "O", "O", "O", "O", "O", "O", "O", "O", "O", "O", "O", "O", "O", "O", "O", "O", "O", "O", "O", "O", "O", "O", "O", "Hf", "Hf", "Hf", "Hf", "Hf", "Hf", "Hf", "Hf", "Hf", "Hf", "Sn", "Sn", "Sn", "Pb", "Pb", "Pb", "Pb", "Pb", "Pb", "Pb", "Pb", "Pb", "Pb", "Pb", "Pb", "Pb"], "cell": [[5.8, 0.0, 0.0], [0.0, 5.8, 0.0], [0.003546, -0.008782, 50.458901]], "positions": [[0.997941, 1.864004, 49.84818], [0.994395, 1.872785, 8.056095], [0.994395, 1.872785, 16.722911], [3.894395, 1.027215, 9.277537], [3.894395, 1.027215, 17.944353], [1.909151, 4.764003, 49.84818], [1.905605, 4.772785, 8.056095], [1.905605, 4.772785, 16.722911], [4.805605, 3.927215, 9.277537], [4.805605, 3.927215, 17.944353], [0.829882, 0.245534, 2.166704], [0.829882, 0.245534, 10.83352], [0.829882, 0.245534, 19.500336], [2.070118, 3.145534, 2.166704], [2.070118, 3.145534, 10.83352], [2.070118, 3.145534, 19.500336], [0.994395, 1.872785, 4.944129], [0.994395, 1.872785, 13.610945], [0.994395, 1.872785, 22.277761], [3.894395, 1.027215, 3.722687], [3.894395, 1.027215, 12.389503], [3.894395, 1.027215, 21.056319], [1.905605, 4.772785, 4.944129], [1.905605, 4.772785, 13.610945], [1.905605, 4.772785, 22.277761], [4.805605, 3.927215, 3.722687], [4.805605, 3.927215, 12.389503], [4.805605, 3.927215, 21.056319], [4.970118, 5.554466, 6.500112], [4.970118, 5.554466, 15.166928], [3.729882, 2.654466, 6.500112], [3.729882, 2.654466, 15.166928], [3.729882, 2.654466, 23.833744], [-0.0, -0.0, 0.0], [5.8, -0.0, 8.666816], [5.8, -0.0, 17.333632], [2.9, 2.9, 8.666816], [2.9, 2.9, 17.333632], [5.8, -0.0, 4.333408], [5.8, -0.0, 13.000224], [5.8, -0.0, 21.66704], [2.9, 2.9, 4.333408], [2.9, 2.9, 13.000224], [2.9, 2.9, 21.66704], [2.971825, 5.5917, 2.166704], [2.971825, 5.5917, 10.83352], [2.971825, 5.5917, 19.500336], [5.728175, 2.6917, 2.166704], [5.728175, 2.6917, 10.83352], [5.728175, 2.6917, 19.500336], [2.828175, 0.2083, 6.500112], [2.828175, 0.2083, 15.166928], [0.071825, 3.1083, 6.500112], [0.071825, 3.1083, 15.166928], [0.071825, 3.1083, 23.833744], [1.257558, 1.642189, 25.615397], [1.258649, 1.639487, 33.807753], [1.25974, 1.636785, 42.000109], [4.157508, 1.258477, 26.152714], [4.158599, 1.255775, 34.34507], [4.15969, 1.253073, 42.537426], [4.157235, 1.259152, 0.270881], [1.643038, 4.540173, 25.610952], [1.644129, 4.537471, 33.803308], [1.64522, 4.534769, 41.995664], [4.542988, 4.15646, 26.148269], [4.544079, 4.153758, 34.340625], [4.54517, 4.151056, 42.532981], [4.542715, 4.157135, 0.266436], [0.359964, 0.025808, 27.931588], [0.361055, 0.023106, 36.123944], [0.362146, 0.020404, 44.3163], [2.532251, 2.931572, 27.938708], [2.533342, 2.92887, 36.131064], [2.534433, 2.926168, 44.32342], [1.332115, 1.5769, 30.266054], [1.333206, 1.574198, 38.45841], [1.334297, 1.571496, 46.650766], [4.21669, 1.328189, 29.692402], [4.217781, 1.325487, 37.884758], [4.218872, 1.322785, 46.077114], [1.584947, 4.467759, 30.26362], [1.586038, 4.465057, 38.455976], [1.587129, 4.462355, 46.648332], [4.469523, 4.219047, 29.689968], [4.470614, 4.216345, 37.882324], [4.471705, 4.213643, 46.07468], [5.440582, 5.772842, 23.832078], [5.441673, 5.77014, 32.024434], [5.442764, 5.767438, 40.21679], [5.443855, 5.764736, 48.409146], [3.269386, 2.864375, 32.017314], [3.270477, 2.861673, 40.20967], [3.271568, 2.858971, 48.402026], [5.800273, -0.000675, 25.881833], [5.801364, -0.003377, 34.074189], [5.802455, -0.006079, 42.266545], [2.900273, 2.899325, 25.881833], [2.901364, 2.896623, 34.074189], [2.902455, 2.893921, 42.266545], [2.9, 2.9, 0.0], [5.800819, -0.002026, 29.978011], [5.80191, -0.004728, 38.170367], [5.803001, -0.00743, 46.362723], [2.900819, 2.897974, 29.978011], [2.90191, 2.895272, 38.170367], [2.903001, 2.89257, 46.362723], [2.936299, 5.741885, 27.942938], [2.93739, 5.739183, 36.135294], [2.938481, 5.736481, 44.32765], [5.758862, 2.84437, 27.93872], [5.759953, 2.841668, 36.131076], [5.761044, 2.838966, 44.323432], [2.864247, 0.056765, 23.820728], [2.865338, 0.054063, 32.013084], [2.866429, 0.051361, 40.20544], [2.86752, 0.048659, 48.397796], [0.042775, 2.951578, 32.017302], [0.043866, 2.948876, 40.209658], [0.044957, 2.946174, 48.402014]]}, "structure_after_relaxing_A": {"symbols": ["O", "O", "O", "O", "O", "O", "O", "O", "O", "O", "O", "O", "O", "O", "O", "O", "O", "O", "O", "O", "O", "O", "O", "O", "O", "O", "O", "O", "O", "O", "O", "O", "O", "Y", "Y", "Y", "Y", "Y", "Y", "Y", "Y", "Y", "Y", "Y", "Bi", "Bi", "Bi", "Bi", "Bi", "Bi", "Bi", "Bi", "Bi", "Bi", "Bi", "O", "O", "O", "O", "O", "O", "O", "O", "O", "O", "O", "O", "O", "O", "O", "O", "O", "O", "O", "O", "O", "O", "O", "O", "O", "O", "O", "O", "O", "O", "O", "O", "O", "O", "O", "O", "O", "O", "O", "Hf", "Hf", "Hf", "Hf", "Hf", "Hf", "Hf", "Hf", "Hf", "Hf", "Sn", "Sn", "Sn", "Pb", "Pb", "Pb", "Pb", "Pb", "Pb", "Pb", "Pb", "Pb", "Pb", "Pb", "Pb", "Pb"], "cell": [[5.8, 0.0, 0.0], [0.0, 5.8, 0.0], [0.003546, -0.008782, 50.458901]], "positions": [[1.098698, 1.88278, 50.271164], [0.994395, 1.872785, 8.056095], [1.000166, 1.863223, 16.710601], [3.894395, 1.027215, 9.277537], [3.900976, 1.037713, 17.963565], [1.994865, 4.732053, 50.279408], [1.905605, 4.772785, 8.056095], [1.911135, 4.778418, 16.733418], [4.805605, 3.927215, 9.277537], [4.806266, 3.920414, 17.95941], [0.801408, 0.241276, 2.236561], [0.829882, 0.245534, 10.83352], [0.807631, 0.234241, 19.494907], [2.171797, 3.111817, 2.132017], [2.070118, 3.145534, 10.83352], [2.036456, 3.151297, 19.489803], [1.018509, 1.86547, 4.940591], [0.994395, 1.872785, 13.610945], [0.893284, 1.887211, 22.203234], [3.9775, 1.072213, 3.652263], [3.894395, 1.027215, 12.389503], [3.735183, 0.923488, 21.145126], [1.942448, 4.7775, 4.924793], [1.905605, 4.772785, 13.610945], [1.565472, 4.53205, 22.385836], [4.816496, 3.923582, 3.703719], [4.805605, 3.927215, 12.389503], [4.701961, 3.929526, 21.080575], [4.963898, 5.550204, 6.514994], [4.970118, 5.554466, 15.166928], [3.746669, 2.643807, 6.500827], [3.729882, 2.654466, 15.166928], [3.53154, 2.902925, 23.866864], [0.046628, -0.068169, 0.088429], [5.8, 0.0, 8.666816], [5.793207, 0.00098, 17.33492], [2.9, 2.9, 8.666816], [2.895249, 2.894242, 17.33213], [5.791975, -0.017967, 4.356874], [5.8, 0.0, 13.000224], [5.74792, 0.024337, 21.650255], [2.934627, 2.891642, 4.322826], [2.9, 2.9, 13.000224], [2.826927, 2.859266, 21.69053], [2.950645, 5.594075, 2.109202], [2.971825, 5.5917, 10.83352], [2.943523, 5.564233, 19.472013], [5.728969, 2.644323, 2.13782], [5.728175, 2.6917, 10.83352], [5.706241, 2.708327, 19.544757], [2.82475, 0.206073, 6.501111], [2.828175, 0.2083, 15.166928], [0.085544, 3.096888, 6.488037], [0.071825, 3.1083, 15.166928], [0.114563, 3.232638, 23.789382], [1.261264, 1.673347, 25.528566], [1.258649, 1.639487, 33.807753], [1.241861, 1.65682, 42.010946], [4.185357, 1.301056, 26.228724], [4.158599, 1.255775, 34.34507], [4.157266, 1.260316, 42.528221], [3.93549, 1.175533, 0.585743], [1.609084, 4.516395, 25.538284], [1.644129, 4.537471, 33.803308], [1.643675, 4.546216, 42.008942], [4.504778, 4.226118, 26.26291], [4.544079, 4.153758, 34.340625], [4.534953, 4.165095, 42.525643], [4.634804, 3.928989, 0.602083], [0.384271, -0.062952, 27.92843], [0.361055, 0.023106, 36.123944], [0.336734, 0.132425, 44.315036], [2.537529, 2.984755, 27.939417], [2.533342, 2.92887, 36.131064], [2.533212, 2.855615, 44.326385], [1.368378, 1.559795, 30.271919], [1.333206, 1.574198, 38.45841], [1.359965, 1.555332, 46.631458], [4.243329, 1.349421, 29.711051], [4.217781, 1.325487, 37.884758], [4.263989, 1.388091, 46.043238], [1.576121, 4.456433, 30.281212], [1.586038, 4.465057, 38.455976], [1.565496, 4.44589, 46.623364], [4.46103, 4.248505, 29.686261], [4.470614, 4.216345, 37.882324], [4.395628, 4.288134, 46.133575], [5.2631, 5.556722, 23.888067], [5.45326, 5.723292, 32.023826], [5.442764, 5.767438, 40.21679], [5.42382, 6.015567, 48.380294], [3.279991, 2.906137, 32.019224], [3.270477, 2.861673, 40.20967], [3.23026, 2.807191, 48.471063], [5.783259, 0.073942, 25.88706], [5.801364, -0.003377, 34.074189], [5.797347, -0.020649, 42.258614], [2.946515, 2.910205, 25.873701], [2.901364, 2.896623, 34.074189], [2.906084, 2.913864, 42.271637], [2.836238, 2.891516, 0.075731], [5.819109, 0.038656, 29.976728], [5.80191, -0.004728, 38.170367], [5.803591, -0.063116, 46.359076], [2.90694, 2.898252, 29.977201], [2.90191, 2.895272, 38.170367], [2.903134, 2.900729, 46.377259], [2.973522, 5.706906, 27.973993], [2.93739, 5.739183, 36.135294], [2.955503, 5.831586, 44.333132], [5.764965, 2.99677, 27.953494], [5.759953, 2.841668, 36.131076], [5.803538, 2.708319, 44.312344], [2.818532, 0.079017, 23.849643], [2.866467, 0.024683, 32.010721], [2.866429, 0.051361, 40.20544], [2.905445, 0.024476, 48.345163], [0.037568, 3.007421, 32.021122], [0.043866, 2.948876, 40.209658], [0.015153, 2.679245, 48.355752]]}}, "run_times": ["r²SCAN relaxation of a strained layer in the DFT code, 4 runs (20 atoms): 38 to 108 s each on 16 vCPUs (AMD EPYC, Intel Xeon).", "r²SCAN bands and permittivity of a strained layer in the DFT code, 2 runs (20 atoms): 136 to 168 s each on 16 vCPUs (AMD EPYC, Intel Xeon).", "r²SCAN, HSE06, dielectric-dependent hybrid and spin–orbit levels of a strained layer in the DFT code, 2 runs (20 atoms): 357 to 667 s each on 16 vCPUs (Intel Xeon).", "r²SCAN relaxation of the superlattice (120 atoms): 341 s on 16 vCPUs (AMD EPYC)."]}